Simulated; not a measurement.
{"formula": "HgCdTe2", "space_group": "P3m1", "property": "surface energy and band edges", "of": {"face": "(0 1 -1 1)", "terminations": ["Hg, with Te at 1.62 Å beneath it as cut", "Cd, with Te at 0.74 Å beneath it as cut"]}, "method": {"name": "r²SCAN+rVV10 on a slab", "program": "dft"}, "notes": ["The cut breaks 5.1 Hg–Te (2.83 Å) and 2.5 Cd–Te (2.82 Å) bonds per nm², for the two new faces together.", "The slab's two sides differ, so its energy and stress are their means, and any pair of numbers is in the order of the terminations.", "The slab is bare and stoichiometric. A learned potential (PET-OMat) chose its cut.", "The values leave out spin–orbit coupling.", "The remaining notes are on the crystal's structure and ground state.", "With spin–orbit coupling a gap in r²SCAN+rVV10 is usually too narrow, so it needn't be nearer the real one than the gap without."], "caution": "Some of these results are doubtful; see the notes after them.", "structure": {"cell": {"a": 4.606, "c": 7.556}, "sites": [["Hg", "1a", 0, 0, 0], ["Cd", "1b", "1/3", "2/3", 0.4985], ["Te", "1a", 0, 0, 0.3747], ["Te", "1b", "1/3", "2/3", 0.8731]], "relaxed_in": "r²SCAN+rVV10", "starting_structure": "a calculated one from the Open Quantum Materials Database", "slab": {"atoms": 24, "thickness_A": 21.2, "surface_cell": {"a": 4.61, "b": 8.85, "gamma": 105.1}}}, "values": {"mean_surface_energy_J_per_m2": null, "ionisation_energy_eV": null, "electron_affinity_eV": null}, "ground_state": {"method": "r²SCAN+rVV10", "program": "dft", "energy_above_hull_meV_per_atom": 9, "magnetic_order": "none"}, "notes_on_the_results": {"notes": ["As cut, the slab seems to have an electric field inside, from a polar cut or from charge that passes between its sides, and it wasn't relaxed. Another termination of this face needn't have one. Such a field tilts a slab's levels, and makes its energy depend on its thickness. So its figures are unreliable, and none is given as a value.", "The remaining notes are on the crystal's structure and ground state.", "In r²SCAN+rVV10, a gap as narrow as this crystal's is often half the real one, or less."], "on_the_method": {"known_error": "None applies, since it gives no value."}}, "run_times": {"this_property": ["The learned potential PET-OMat, first guess at the structure, which DFT may not use (4 atoms): 10 s on 4 vCPUs (AMD EPYC).", "The learned potential PET-OMat, screening and relaxations of candidate slabs, 4 runs (at most 128 atoms): from 30 s (1 face) to 2.0 min (12 faces) on 16 vCPUs, summing to 3.9 min.", "r²SCAN+rVV10 relaxation in a fixed cell, 10 runs (cell with vacuum): from 29 s (16 atoms, 15 k-points, 6 steps) to 5.4 min (64 atoms, 9 k-points, 11 steps) on 16 vCPUs (AMD EPYC), summing to 19 min.", "r²SCAN+rVV10 single point, 25 runs: from 21 s (28 atoms, 9 k-points, cell with vacuum) to 3.7 min (64 atoms, 30 k-points, cell with vacuum) on 16 vCPUs, summing to 39 min.", "r²SCAN+rVV10 single point, 8 runs: from 18 s (4 atoms, 240 k-points) to 1.9 min (4 atoms, 1,596 k-points) on 4 vCPUs (AMD EPYC), summing to 5.5 min.", "r²SCAN+rVV10 single point with band energies, 5 runs (cell with vacuum): from 70 s (24 atoms, 28 k-points, bands at 22 k-points) to 5.7 min (64 atoms, 12 k-points, bands at 12 k-points) on 16 vCPUs (AMD EPYC), summing to 17 min.", "r²SCAN+rVV10 single point with band energies, 2 runs (4 atoms, bands at 1 k-point): 8 s (144 k-points) and 8 s (196 k-points) on 4 vCPUs (AMD EPYC).", "HSE06 single point (4 atoms, 144 k-points): 12 s on 16 vCPUs (AMD EPYC).", "HSE06 single point with band energies (4 atoms, 144 k-points, bands at 4 k-points): 28 s on 16 vCPUs (AMD EPYC).", "HSE06 single point, 3 runs (cell with vacuum): from 10 min (16 atoms, 12 k-points) to 42 min (32 atoms, 6 k-points) on 16 vCPUs (AMD EPYC), summing to 83 min.", "HSE06 single point (48 atoms, 4 k-points, cell with vacuum): 74 min on 32 vCPUs (AMD EPYC).", "Together these used 83 vCPU-hours.", "These runs were for 7 cuts of its faces together."]}}